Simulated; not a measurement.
{"material": "amorphous SiO₂/largely crystalline HfO₂ with an oxide layer of 50% Lu and 50% P", "family": "dipole layers between amorphous silica and largely crystalline hafnia", "design": {"dopant": "P", "codopant": "Lu", "share": 50}, "added_cations_1e14_per_cm2": {"Lu": 3.63, "P": 3.63}, "method": "Learned potentials made this structure. NEP89 quenched the two films, and PET-MAD relaxed them, and then, with every mass set to 25 u, melted the middle of the stack at 5000 K, held it at 3200 K for 4.5 ps, cooled it to 1400 K in 9 ps and then to 100 K, and relaxed it. r²SCAN at 500 eV (PAW, Γ point, dipole correction) then relaxed it for up to 12 steps, towards 0.12 eV/Å. Atoms tagged 0 stayed where the potentials put them, and those tagged 2 moved as one body. The undoped stacks' and crystalline oxides' values were calculated beforehand in the DFT code, with the same PAW files. A threshold shift is the vacuum step of a blank, which is the same stack with a layer of HfO₂, less this stack's. In trials with P alone, no chain of bonds joined the silica to the hafnia in 3 of 16 cells. The shift of such a cell is that of two separate faces with the oxide between them, and not of a bonded gate stack.", "check_against_measurements": "This method missed its check: for six elements, differences between mean shifts were 0.32 V off, where 0.25 was allowed and predicting no change gives 0.44. That supports a large change's direction, and not its size. The other quantities are unchecked. No measured shift was compared for Lu. No measured shift was compared for P.", "limits": "There is no silicon channel, gate metal or fixed charge, and the layer was put at the interface by hand. The potentials have no explicit long-range electrostatics. PET-MAD's energies favour large dipoles more than r²SCAN's do, so it probably exaggerates differences between layers. The slab's free faces can set its gap. The melt's height is fixed by an assumed volume for each oxide, which the added thickness mostly repeats.", "note": "This is one small glass. Its step scatters from glass to glass by 0.6 to 1.2 V, depending on the layer, so only the mean of many is a prediction. A state's shares are as the DFT code divides it among the atoms, and another division would give other shares.", "zero_of_the_shifts": "The blank only adds HfO₂ to HfO₂, which should shift nothing, yet its vacuum step lies 0.26 ± 0.05 V from that of the stack with no layer, for an unknown cause. So the zero of these shifts is unsure by about that much, and those from the blank were mostly more negative than the measured ones.", "threshold_shift_of_all_cells_V": {"mean": -0.295, "standard_error": 0.094, "cells": 126, "mean_from_the_stack_with_no_layer": -0.034}, "r2SCAN": {"vacuum_step_hafnia_less_silica_eV": -1.429, "slab_gap_eV": 3.942, "highest_filled_state_shares": {"O": 0.9, "Si": 0.02, "Hf": 0.0, "Lu": 0.07, "P": 0.0}, "lowest_empty_state_shares": {"O": 0.39, "Si": 0.0, "Hf": 0.61, "Lu": 0.0, "P": 0.0}, "threshold_shift_V": -0.13, "largest_force_left_eV_per_angstrom": 0.071, "dopants": {"Lu": {"effective_coordination_number": 4.88, "oxygen_bond_angstrom": 2.185, "share_of_its_oxygens_on_Si": 0.39, "share_of_its_oxygens_on_Hf": 0.28}, "P": {"effective_coordination_number": 3.89, "oxygen_bond_angstrom": 1.536, "share_of_its_oxygens_on_Si": 0.0, "share_of_its_oxygens_on_Hf": 0.47}}, "Si_O_Si_bridges": 43, "oxygens_on_one_Si": 9, "O_O_bonds": 0}, "structure_from_the_learned_potentials": {"cell_angstrom": [10.5, 10.5, 30.0], "elements": "O O Si O O O O Si Si O O Si O O O Si O O Si Si Si O O Si O O O Si O O Si Si O O O O O Si Si O O O Si Si O O Si O O Si O O O O O O O O O Si O Si Si O O O O Si Si O O Si O Hf O Hf O Hf Hf O O Hf Hf O O O O Hf O O O O O O O Hf O Hf O Hf O Hf O O Hf O O Hf O O O Hf O Hf O O O O O Hf O O O Hf O O O O Hf Hf O Hf Hf Hf O O O Hf O O O O O Hf Lu O O O O P O Lu O O P Lu O O P O O O O O O Lu O P", "tags": "011101000101001110010010000011001100010010101110111010100001101011110111112211121121222211222112111112122111222222221111121112121221121222211222111111111111111111111111", "positions_angstrom": [[2.293, 9.936, 7.329], [7.781, 0.681, 10.263], [8.986, 4.25, 12.583], [3.093, 5.307, 10.997], [10.026, 10.475, 7.534], [9.373, 7.746, 12.143], [7.614, 9.796, 6.225], [3.198, 8.731, 6.734], [0.568, 2.601, 8.802], [5.222, 0.529, 10.761], [9.346, 1.275, 5.437], [2.963, 1.08, 14.177], [1.461, 1.271, 8.81], [9.196, 4.045, 5.569], [6.025, 2.863, 13.119], [6.356, 6.049, 9.969], [8.601, 6.523, 15.931], [6.15, 9.936, 8.381], [1.002, 10.329, 8.228], [6.657, 3.879, 12.068], [3.392, 6.002, 7.611], [3.493, 7.612, 7.887], [7.543, 4.976, 12.9], [0.441, 7.893, 5.934], [5.853, 1.203, 6.419], [0.282, 7.858, 7.576], [1.754, 5.787, 7.677], [6.083, 5.442, 6.876], [7.88, 6.517, 10.334], [2.703, 10.009, 14.328], [0.398, 6.431, 8.386], [9.341, 2.633, 6.358], [9.832, 5.197, 11.632], [3.645, 2.698, 10.475], [2.081, 8.043, 5.662], [0.166, 2.857, 7.26], [4.703, 9.292, 6.253], [3.04, 4.106, 9.9], [6.062, 10.117, 6.764], [10.09, 9.16, 5.353], [2.819, 7.958, 10.628], [6.029, 2.026, 8.88], [3.692, 6.809, 11.392], [9.2, 10.286, 6.129], [0.886, 9.416, 9.563], [1.49, 3.778, 9.458], [1.883, 9.264, 10.829], [9.614, 5.577, 7.79], [1.069, 9.111, 12.195], [3.822, 1.239, 11.225], [9.713, 2.423, 9.665], [6.267, 6.156, 8.319], [3.644, 7.066, 12.965], [4.55, 5.86, 6.41], [2.714, 0.141, 10.878], [10.116, 6.56, 5.422], [7.469, 5.895, 6.103], [5.995, 3.833, 6.88], [8.076, 2.392, 7.338], [6.299, 0.586, 9.574], [1.634, 1.935, 14.245], [9.087, 5.544, 6.214], [8.912, 1.686, 10.847], [3.85, 4.76, 8.58], [9.817, 9.681, 14.107], [6.117, 4.532, 10.694], [5.196, 6.91, 10.685], [9.366, 6.626, 10.988], [6.465, 2.39, 7.362], [8.15, 3.077, 11.606], [0.087, 6.766, 9.915], [10.412, 8.535, 13.178], [8.479, 7.465, 20.067], [8.159, 0.873, 20.421], [4.653, 0.504, 22.638], [8.145, 1.766, 24.216], [2.826, 9.72, 20.859], [1.272, 5.694, 20.457], [6.829, 3.157, 18.545], [6.391, 2.917, 24.645], [6.455, 9.844, 20.973], [6.204, 1.683, 14.78], [9.891, 4.352, 23.114], [2.849, 4.577, 21.012], [4.652, 5.754, 22.632], [9.898, 0.475, 24.591], [1.142, 0.509, 22.633], [4.647, 7.013, 24.214], [0.408, 0.585, 16.495], [7.174, 7.779, 17.586], [9.9, 8.167, 24.643], [8.148, 8.482, 22.83], [4.65, 8.481, 22.825], [8.259, 1.762, 18.393], [8.149, 1.474, 15.129], [4.646, 1.766, 24.216], [4.04, 1.204, 18.449], [4.654, 5.253, 20.312], [1.029, 10.309, 18.87], [4.096, 2.63, 17.198], [8.155, 9.863, 19.013], [1.142, 1.767, 24.215], [3.358, 6.733, 19.652], [1.142, 3.233, 22.824], [1.144, 7.017, 24.21], [7.96, 4.691, 18.743], [9.9, 1.915, 20.598], [8.018, 5.568, 20.483], [6.402, 0.476, 24.588], [4.645, 3.228, 22.822], [2.894, 5.724, 24.576], [9.898, 9.604, 23.117], [8.141, 5.759, 22.633], [2.893, 4.347, 23.111], [8.142, 3.232, 22.826], [1.136, 5.757, 22.63], [6.424, 4.371, 21.003], [4.867, 3.966, 18.735], [6.995, 8.21, 15.174], [9.83, 8.673, 19.462], [2.531, 3.79, 16.993], [2.895, 8.164, 24.642], [9.94, 9.884, 21.0], [4.533, 0.672, 20.34], [6.326, 1.808, 20.126], [6.396, 5.724, 24.59], [1.176, 5.086, 18.586], [6.395, 8.166, 24.647], [2.843, 8.561, 19.203], [6.401, 9.599, 23.119], [8.153, 0.509, 22.635], [1.118, 0.973, 20.667], [6.55, 8.476, 19.397], [6.394, 4.351, 23.116], [0.99, 7.636, 19.851], [9.893, 2.918, 24.643], [2.895, 0.475, 24.584], [8.147, 7.014, 24.218], [2.894, 2.916, 24.642], [4.084, 1.663, 15.346], [0.087, 4.153, 16.537], [1.147, 8.484, 22.82], [9.892, 5.725, 24.586], [2.898, 9.6, 23.117], [10.177, 1.294, 14.085], [3.813, 1.44, 12.815], [2.11, 9.057, 17.14], [9.943, 4.952, 20.928], [2.881, 1.8, 20.705], [7.175, 6.959, 16.258], [10.078, 8.994, 17.401], [10.238, 5.656, 15.049], [6.119, 5.941, 16.178], [4.715, 9.269, 19.102], [5.88, 9.317, 15.392], [8.48, 0.278, 16.908], [1.622, 6.03, 16.243], [4.607, 8.611, 15.733], [0.85, 9.913, 17.324], [9.782, 3.809, 13.86], [9.797, 1.193, 12.034], [6.399, 10.303, 16.488], [0.653, 7.384, 14.102], [6.079, 2.705, 16.66], [5.868, 10.244, 14.152], [2.805, 7.995, 14.63], [6.083, 6.72, 20.154], [1.354, 4.763, 17.096]]}, "structure_after_r2SCAN": {"cell_angstrom": [10.5, 10.5, 30.0], "elements": "O O Si O O O O Si Si O O Si O O O Si O O Si Si Si O O Si O O O Si O O Si Si O O O O O Si Si O O O Si Si O O Si O O Si O O O O O O O O O Si O Si Si O O O O Si Si O O Si O Hf O Hf O Hf Hf O O Hf Hf O O O O Hf O O O O O O O Hf O Hf O Hf O Hf O O Hf O O Hf O O O Hf O Hf O O O O O Hf O O O Hf O O O O Hf Hf O Hf Hf Hf O O O Hf O O O O O Hf Lu O O O O P O Lu O O P Lu O O P O O O O O O Lu O P", "tags": "011101000101001110010010000011001100010010101110111010100001101011110111112211121121222211222112111112122111222222221111121112121221121222211222111111111111111111111111", "positions_angstrom": [[2.293, 9.936, 7.329], [7.787, 0.63, 10.211], [8.98, 4.157, 12.473], [3.071, 5.274, 10.971], [10.026, 10.475, 7.534], [9.341, 7.756, 12.154], [7.614, 9.796, 6.225], [3.198, 8.731, 6.734], [0.568, 2.601, 8.802], [5.216, 0.479, 10.706], [9.346, 1.275, 5.437], [3.057, 0.874, 14.057], [1.461, 1.271, 8.81], [9.196, 4.045, 5.569], [6.082, 2.685, 12.982], [6.351, 6.028, 9.961], [8.67, 6.131, 15.569], [6.15, 9.936, 8.381], [1.002, 10.329, 8.228], [6.654, 3.79, 12.002], [3.392, 6.002, 7.611], [3.493, 7.612, 7.887], [7.552, 4.853, 12.855], [0.441, 7.893, 5.934], [5.853, 1.203, 6.419], [0.282, 7.858, 7.576], [1.754, 5.787, 7.677], [6.083, 5.442, 6.876], [7.87, 6.488, 10.354], [2.795, 9.805, 14.155], [0.398, 6.431, 8.386], [9.341, 2.633, 6.358], [9.849, 5.236, 11.701], [3.64, 2.665, 10.43], [2.081, 8.043, 5.662], [0.166, 2.857, 7.26], [4.703, 9.292, 6.253], [3.038, 4.081, 9.878], [6.062, 10.117, 6.764], [10.09, 9.16, 5.353], [2.763, 7.923, 10.679], [6.029, 2.026, 8.88], [3.69, 6.761, 11.353], [9.2, 10.286, 6.129], [0.87, 9.397, 9.546], [1.481, 3.776, 9.455], [1.843, 9.248, 10.833], [9.614, 5.577, 7.79], [0.973, 9.175, 12.176], [3.822, 1.193, 11.145], [9.708, 2.414, 9.63], [6.267, 6.156, 8.319], [3.727, 6.912, 12.926], [4.55, 5.86, 6.41], [2.696, 0.108, 10.827], [10.116, 6.56, 5.422], [7.469, 5.895, 6.103], [5.995, 3.833, 6.88], [8.076, 2.392, 7.338], [6.302, 0.576, 9.549], [1.748, 1.758, 14.164], [9.087, 5.544, 6.214], [8.918, 1.625, 10.776], [3.85, 4.76, 8.58], [9.789, 9.603, 14.193], [6.106, 4.506, 10.662], [5.169, 6.893, 10.622], [9.353, 6.637, 11.001], [6.465, 2.39, 7.362], [8.162, 3.03, 11.473], [0.067, 6.752, 9.916], [10.404, 8.501, 13.193], [8.685, 6.905, 19.599], [8.357, 0.286, 20.06], [4.849, -0.061, 22.299], [8.341, 1.201, 23.878], [3.011, 9.167, 20.559], [1.456, 5.161, 20.132], [7.026, 2.634, 18.313], [6.587, 2.352, 24.307], [6.691, 9.278, 20.635], [6.313, 1.409, 14.567], [10.087, 3.786, 22.776], [3.04, 4.054, 20.686], [4.848, 5.189, 22.293], [10.094, -0.09, 24.252], [1.338, -0.056, 22.294], [4.843, 6.448, 23.875], [0.708, 0.242, 16.353], [7.106, 7.19, 17.2], [10.096, 7.602, 24.305], [8.344, 7.917, 22.492], [4.846, 7.916, 22.486], [8.421, 1.227, 18.09], [8.246, 1.27, 14.944], [4.842, 1.201, 23.878], [4.19, 0.725, 18.186], [4.852, 4.78, 20.046], [1.271, 9.72, 18.606], [4.242, 2.235, 17.029], [8.355, 9.301, 18.604], [1.338, 1.201, 23.877], [3.556, 6.221, 19.344], [1.338, 2.668, 22.485], [1.34, 6.452, 23.872], [8.175, 4.164, 18.417], [10.095, 1.339, 20.264], [8.224, 5.049, 20.143], [6.598, -0.09, 24.25], [4.841, 2.663, 22.483], [3.09, 5.159, 24.237], [10.094, 9.038, 22.778], [8.337, 5.194, 22.294], [3.089, 3.782, 22.773], [8.338, 2.667, 22.487], [1.332, 5.192, 22.292], [6.64, 3.826, 20.657], [5.052, 3.506, 18.487], [7.107, 7.852, 14.814], [10.037, 8.143, 19.08], [2.719, 3.416, 16.621], [3.091, 7.599, 24.303], [10.107, 9.303, 20.655], [4.735, 0.128, 20.032], [6.517, 1.246, 19.856], [6.592, 5.159, 24.251], [1.306, 4.508, 18.289], [6.591, 7.6, 24.308], [3.036, 8.04, 18.892], [6.597, 9.034, 22.781], [8.349, -0.057, 22.296], [1.326, 0.431, 20.355], [6.744, 7.938, 19.034], [6.59, 3.786, 22.777], [1.176, 7.084, 19.507], [10.089, 2.353, 24.305], [3.091, -0.09, 24.245], [8.343, 6.449, 23.879], [3.09, 2.35, 24.303], [4.232, 1.323, 15.188], [0.262, 3.764, 16.148], [1.343, 7.918, 22.481], [10.088, 5.16, 24.247], [3.094, 9.034, 22.778], [10.255, 1.287, 13.948], [3.883, 1.338, 12.73], [2.342, 8.612, 16.814], [10.136, 4.406, 20.611], [3.079, 1.253, 20.444], [7.207, 6.518, 15.8], [10.334, 8.542, 17.024], [10.425, 5.424, 14.789], [6.174, 5.515, 15.534], [4.898, 8.756, 18.808], [6.048, 8.995, 15.116], [8.729, -0.202, 16.48], [1.756, 5.692, 16.065], [4.773, 8.33, 15.518], [1.089, 9.476, 17.04], [9.835, 3.567, 13.647], [9.812, 1.082, 11.93], [6.631, 9.896, 16.237], [0.702, 7.323, 14.022], [6.207, 2.312, 16.455], [6.015, 9.959, 13.911], [2.884, 7.81, 14.584], [6.3, 6.224, 19.904], [1.513, 4.334, 16.779]]}, "run_times": ["melt and quench of 2 cells with the learned potential PET-MAD, 64 runs (168 atoms): 2,691 to 5,800 s each on 4 vCPUs (AMD EPYC, Intel Xeon).", "r²SCAN relaxation, 128 runs (168 atoms): 142 to 1,393 s each on 16 vCPUs (AMD EPYC, Intel Xeon).", "HSE06 single point, 4 runs (168 atoms): 432 to 876 s each on 16 vCPUs (AMD EPYC, Intel Xeon)."]}